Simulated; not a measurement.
{"formula": "NbON", "space_group": "P2_1/c", "property": "Seebeck coefficient against doping and temperature", "of": {"carriers": "electrons"}, "method": {"name": "Boltzmann equation at a constant relaxation time, on r²SCAN's bands with spin–orbit coupling", "program": "The DFT code and BoltzTraP2 26.3.1"}, "notes": ["BoltzTraP2 interpolated the bands from 349 k-points that symmetry leaves distinct, and misses further points near the edges by about 1 meV.", "Each mass is that of one parabolic band with as many electrons and the same conductivity or Seebeck coefficient.", "The values without an axis are for grains of all orientations side by side. In so low a symmetry the axes are the conductivity's principal ones, which are found anew at each doping and temperature.", "While one sign of carrier conducts, the coefficient depends on how the relaxation time changes with energy, and not on its length. The second set of values has scattering in proportion to the density of states, which in doped crystals missed measurements by more, nearly always falling short, and sometimes had the wrong sign.", "Doping only moves the Fermi level in the static crystal's bands, which is crude at 10²¹ per cm³. Phonon drag and polarons are left out, and whether the crystal can be so doped or so heated isn't calculated.", "The remaining notes are on the crystal's structure and ground state.", "The gap in r²SCAN is typically 20 to 30% too narrow, by our tests."], "caution": "Some of these results are doubtful; see the notes after them.", "structure": {"cell": {"a": 4.982, "b": 5.04, "c": 5.197, "beta": 99.72}, "sites": [["Nb", "4e", 0.2074, 0.0483, 0.2804], ["O", "4e", 0.4394, 0.1782, 0.6503], ["N", "4e", 0.0547, 0.7451, 0.5253]], "relaxed_in": "r²SCAN", "starting_structure": "a measured one from the Crystallography Open Database"}, "values": {"net_doping_per_cm3": [1e+18, 1e+19, 1e+20, 1e+21], "seebeck_coefficient_microvolt_per_K": {"300 K": [-534, -339, -172, -106], "600 K": [-706, -508, -321, -176], "900 K": [-792, -594, -398, -219]}, "seebeck_coefficient_with_scattering_by_density_of_states_microvolt_per_K": {"300 K": [-456, -261, -87, 5], "600 K": [-573, -375, -186, -49], "900 K": [-658, -460, -266, -102]}, "seebeck_coefficient_by_axis_microvolt_per_K": {"best conducting": {"300 K": [-538, -343, -174, -103], "600 K": [-700, -503, -317, -178], "900 K": [-796, -598, -403, -224]}, "second": {"300 K": [-530, -336, -169, -116], "600 K": [-712, -515, -329, -185], "900 K": [-800, -602, -407, -226]}, "third": {"300 K": [-534, -339, -173, -100], "600 K": [-707, -509, -320, -161], "900 K": [-776, -578, -382, -200]}}, "conductivity_over_relaxation_time_1e18_per_ohm_m_s": {"300 K": [0.021, 0.21, 1.9, 14], "600 K": [0.015, 0.15, 1.5, 12], "900 K": [0.012, 0.12, 1.2, 11]}, "conductivity_over_relaxation_time_by_axis_1e18_per_ohm_m_s": {"best conducting": {"300 K": [0.026, 0.26, 2.5, 18], "600 K": [0.019, 0.19, 1.8, 16], "900 K": [0.015, 0.15, 1.4, 13]}, "second": {"300 K": [0.019, 0.19, 1.7, 13], "600 K": [0.014, 0.14, 1.4, 12], "900 K": [0.011, 0.11, 1.1, 10]}, "third": {"300 K": [0.017, 0.17, 1.5, 11], "600 K": [0.013, 0.13, 1.2, 9.4], "900 K": [0.0095, 0.095, 0.93, 7.9]}}, "fermi_level_above_the_conduction_band_bottom_eV": {"300 K": [-0.09, -0.03, 0.04, 0.16], "600 K": [-0.27, -0.15, -0.02, 0.12], "900 K": [-0.48, -0.31, -0.12, 0.07]}, "conductivity_mass_in_electron_masses": {"300 K": [1.4, 1.4, 1.5, 2.0], "600 K": [1.8, 1.9, 1.9, 2.3], "900 K": [2.4, 2.4, 2.4, 2.7]}, "seebeck_mass_in_electron_masses": {"300 K": [1.4, 1.4, 1.6, 3.9], "600 K": [2.6, 2.6, 2.8, 3.9], "900 K": [3.4, 3.4, 3.4, 3.8]}, "highest_power_factor_over_relaxation_time_1e10_W_per_m_K2_s": {"300 K": 16, "600 K": 38, "900 K": 51}, "doping_at_that_power_factor_per_cm3": {"300 K": 1e+21, "600 K": 1e+21, "900 K": 1e+21}, "seebeck_coefficient_at_that_power_factor_microvolt_per_K": {"300 K": -106, "600 K": -176, "900 K": -219}, "gap_of_these_bands_eV": 1.99}, "ground_state": {"method": "r²SCAN", "program": "dft", "energy_above_hull_meV_per_atom": 0, "magnetic_order": "none"}, "notes_on_the_results": {"notes": ["The bands have a gap of 1.99 eV, against a gap of 1.99 eV without spin–orbit coupling.", "Within 0.3 eV of their bottom, the conduction bands have minima at the zone-boundary point k = (0.5, 0, 0) (one valley) and at Γ (one valley, 0.10 eV higher). Here k is in the reciprocal axes of the conventional cell. Valleys with a barrier of under 15 meV between them count as one.", "The highest power factor is sought among the dopings of 10¹⁷ to 10²¹ per cm³ that give the coefficient the carriers' own sign, and leave the Fermi level within 0.5 eV of the gap. At 300, 600 and 900 K it is still rising at one of those limits."], "on_the_method": {"known_error": "In our only tests with gaps over 1 eV in r²SCAN, on three oxides and TiCoSb, whose gaps reach 2.2 eV, it fell short of all 14 measured coefficients, typically by a third."}}, "run_times": {"this_property": ["r²SCAN+SOC single point with band energies, 3 runs (12 atoms, 80 k-points): from 11 s (bands at 39 k-points) to 34 s (bands at 259 k-points) on 16 vCPUs (AMD EPYC), summing to 62 s.", "BoltzTraP2, band interpolation and Boltzmann transport (12 atoms, 10 bands, 349 irreducible k-points): 6 s on 4 vCPUs (AMD EPYC).", "BoltzTraP2, band interpolation and search for valleys (12 atoms, 10 bands, 349 irreducible k-points): 4 s on 4 vCPUs (AMD EPYC).", "Together these used 17 vCPU-minutes."]}}